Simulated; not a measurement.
{"formula": "Sc3MgO", "space_group": "Cm", "property": "magnetic ground state among collinear orders", "method": {"name": "r²SCAN", "program": "dft", "known_error": "On metals with no moment on V to Ni or in an f shell in our tests, it told rightly whether a magnet has a net moment or is an antiferromagnet in 4 of 7, gave moments to 7 of 18 that have no magnetic order, and made weak magnets' moments several times too large. Its competing phases and elements may have used any of our builds. Put on one zero, their energies agreed within 0.13 meV per atom in nine of ten, but about one magnetic run in fifty ended in another state."}, "notes": ["The moments are spins alone, and a site's is that within a sphere whose radius is about 0.4 of its atom's shortest bond.", "A label such as Sc1 counts that element's sites, in the structure's order.", "The polarisation is averaged over about 0.1 eV."], "caution": "Some of these results are doubtful; see the notes after them.", "structure": {"cell": {"a": 10.618, "b": 6.496, "c": 5.799, "beta": 90.6}, "sites": [["Sc", "2a", 0, 0, 0], ["Sc", "2a", 0.243, 0, 0.6501], ["Sc", "4b", 0.2494, 0.2525, 0.1644], ["Sc", "4b", 0.4866, 0.2559, 0.4751], ["Mg", "2a", 0.5028, 0, 0.9869], ["Mg", "2a", 0.7404, 0, 0.6483], ["O", "2a", 0.1937, 0, 0.9802], ["O", "2a", 0.8749, 0, 0.2927]], "relaxed_in": "r²SCAN", "starting_structure": "a calculated one from the Alexandria database"}, "values": {"magnetic_order": "ferromagnetic", "kind_of_order_is_decided_in_this_method": false, "net_moment_μB_per_formula_unit": 0.94, "magnetisation_T": 0.11, "site_moments_μB": {"Sc1": 0.09, "Sc2": 0.11, "Sc3": 0.08, "Sc4": 0.12}, "spin_polarisation_at_fermi_level_percent": 15, "list_of_orders": [{"order": "parallel spins", "energy_meV_per_magnetic_atom": 0}, {"order": "no moments", "energy_meV_per_magnetic_atom": 5.1}]}, "ground_state": {"method": "r²SCAN", "program": "dft", "energy_above_hull_meV_per_atom": 98}, "notes_on_the_results": {"notes": ["By their coarse meshes of k-points, the list's energies can be several meV off.", "The crystal lies 98 meV per atom above another structure of this formula, one from OQMD in space group Pm-3m.", "The magnetic order is undecided, since the lowest states are too close to rank with confidence. One of them has no moments, and the values are for another. The pairs that O bridges at over 140° are Sc–O–Sc at 4.44 Å (171°). DFT often gives a metal weak moments that the real one lacks, so this one's may not be real.", "No state is clearly lower than this one, of those found from ten collinear starts. The list's distances and energies, per Sc, are from rougher runs with fewer k-points, on the structure relaxed from parallel spins. With the two compared states relaxed and with the full k-points, the best other state lies 2.7 meV per Sc higher. One rougher run, whose opposed spins are slight within the atomic spheres, ended 1.4 meV per Sc above parallel spins, and isn't counted among the other states."]}}